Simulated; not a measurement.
{"formula": "CaZn2", "space_group": "Imma", "property": "the elastic constants, and the bulk, shear and Young's moduli", "method": {"name": "small strains, starting from the crystal as relaxed in rev-vdW-DF2", "program": "VASP 6.6.1", "run_in": "rev-vdW-DF2", "as_run": ["VASP strained the relaxed crystal, in rev-vdW-DF2."], "in_general": "The cell is strained slightly along each independent direction, its atoms are relaxed, and the elastic constants are read from the stresses, in the ground state's own method and magnetic order. The moduli are Hill's means for a dense polycrystal at 0 K. They say how a perfect crystal gives at first, and nothing of when it yields or breaks. Our DFT code, VASP or ABINIT gives the forces and stresses, and our own scripts fit the constants to them. Outside our DFT code they also relax the atoms, and they correct VASP's stress for its cutoff."}, "notes": ["VASP strained the relaxed crystal, in rev-vdW-DF2."], "values": {"bulk_modulus_in_GPa": 47, "shear_modulus_in_GPa": 24, "Young's_modulus_in_GPa": 62}, "structure": {"cell": {"a": 4.54, "b": 7.285, "c": 7.505}, "sites": [["Ca", "4e", 0, 0.25, 0.0496], ["Zn", "8h", 0, 0.06, 0.6644]], "relaxed_in": "rev-vdW-DF2", "starting_structure": "a calculated one from the Materials Project"}, "notes_on_the_results": {"notes": ["Elastic constants in GPa (atoms relaxed under strains of about 2%, x along a and y in the plane of a and b): C₁₁ = 105, C₁₂ = 15.8, C₁₃ = 35.8, C₂₂ = 82.4, C₂₃ = 31.0, C₃₃ = 70.6, C₄₄ = 22.2, C₅₅ = 29.3, C₆₆ = 16.4.", "A polycrystal, by Hill's mean: bulk modulus 46.8 GPa, shear modulus 24.1 GPa, Young's modulus 61.7 GPa, Poisson's ratio 0.28."]}, "run_times": {"this_calculation": ["The learned potential PET-OMat, finite-difference Hessian to precondition DFT's relaxation, 6 runs (6 atoms): 8 to 12 s each on 4 vCPUs (Intel Xeon), summing to 60 s.", "VASP, rev-vdW-DF2 relaxation in a fixed cell for the elastic constants, 6 runs (6 atoms, 15×15×15 k-mesh): from 25 min (2 steps) to 33 min (3 steps) on 16 vCPUs, summing to 3.0 h.", "Together these used 47 vCPU-hours."]}}